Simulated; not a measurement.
{"formula": "Ba3CoN2F", "space_group": "P4/mmm", "property": "orbital make-up of the electronic states", "method": {"name": "r²SCAN, with Löwdin's projections of the states", "program": "our DFT code", "known_error": "In our tests on 61 crystals, our DFT code and VASP agreed within 0.05 eV on a centre and 1 point on a share nine times in ten, but another choice of orbitals often changes a share by 10 to 60% of itself, and typically moves a centre by 0.1 eV, or by 0.3 for an early metal's d and 0.7 for a metal's p."}, "notes": ["Our DFT code projects the states on free atoms' orbitals, made orthogonal by Löwdin's method, and our own script averages over energy, so counts and shares are approximate.", "A shell's centre is the mean energy of the middle 80% of its filled states, over all its element's atoms, and its marks are the means around their 10% and 90% points. Its count includes its share of the bonds, so a formally empty shell has one too.", "What a shell has below the lowest energy that is counted, as in the 2s bands of N, O and F, is left out, so its count can be short.", "Energies are from the Fermi level, and states are counted down to −12 eV, or −17 for Ba 5p. A shell may have gaps between its marks, so its centre is a mean and needn't be a level. Weight in a distant band can pull a mark far out, and the centre too.", "Densities of states are of both spins, and are converged to about 5%, except beside narrow peaks and in dips. Those at the Fermi level are averaged over about 0.1 eV, so beside a steep edge they take in its tail.", "The rest of the states lies in shells that aren't named, such as most elements' outer s, or in no orbital, as between the atoms. Most metals' empty p shells aren't projected on, so their neighbours' counts and shares take in part of that weight.", "The empty d shell of Ba is projected on for the shares, and not for the counts.", "The d shell of Ba is wide enough to take in part of the neighbours' states, so its weight at the Fermi level can be too high.", "These states are calculated without spin–orbit coupling, which would split Ba 5p.", "The remaining notes are on the crystal's structure and ground state.", "A non-collinear magnetic order, of which none was calculated, may be lower.", "r²SCAN can give a metal moments that are too large, or that the real one lacks, and can choose the wrong order."], "caution": "The crystal's structure or ground state is in some doubt; see the notes after the results.", "structure": {"cell": {"a": 4.079, "c": 9.003}, "sites": [["Ba", "1a", 0, 0, 0], ["Ba", "2h", 0.5, 0.5, 0.3082], ["Co", "1b", 0, 0, 0.5], ["N", "2g", 0, 0, 0.3003], ["F", "1c", 0.5, 0.5, 0]], "relaxed_in": "r²SCAN", "starting_structure": "a calculated one, made by putting other elements into a structure from the Materials Project or the Crystallography Open Database and relaxing it with the learned potential PET-OMat"}, "values": {"filled_shells": {"Ba 5p": {"electrons_per_atom": 5.9, "centre_eV": -13.79, "lower_mark_eV": -15.1, "upper_mark_eV": -12.4}, "Co 3d": {"electrons_per_atom": 7.5, "centre_eV": -2.52, "lower_mark_eV": -4.5, "upper_mark_eV": -0.7}, "N 2p": {"electrons_per_atom": 4.6, "centre_eV": -2.33, "lower_mark_eV": -4.3, "upper_mark_eV": -1.1}, "F 2p": {"electrons_per_atom": 5.7, "centre_eV": -7.72, "lower_mark_eV": -8.0, "upper_mark_eV": -7.5}}, "states_at_the_fermi_level_per_eV_per_atom": 0.32, "mean_states_per_eV_per_atom_in_ranges_from_the_fermi_level": {"−1.5 to 0 eV": 0.44, "−0.3 to 0 eV": 0.28, "0 to 0.3 eV": 0.25, "0 to 1.5 eV": 0.45}, "shares_at_the_fermi_level_percent": {"Co 3d": 60, "Ba 5d": 32, "N 2p": 4, "the rest": 4}, "states_at_the_fermi_level_per_eV_per_atom_of_its_element": {"Ba 5d": 0.24, "Co 3d": 1.33, "N 2p": 0.044, "F 2p": 0.005}}, "ground_state": {"method": "r²SCAN", "program": "our DFT code", "energy_above_hull_meV_per_atom": 84, "magnetic_order": "antiferromagnetic"}, "notes_on_the_results": {"notes": ["Within 1.5 eV of the Fermi level the density of states, per eV and atom and averaged over about 0.1 eV, is highest (1.00) at −1.10 eV. It stays above half of that from −1.23 to −0.93 eV. Within 1.5 eV of the Fermi level it is lowest (0.20) at +0.25 eV.", "The remaining notes are on the crystal's structure and ground state.", "Without a U, r²SCAN may turn an insulating nitride with moments into a metal: in our tests HSE06 opened a gap of over 0.3 eV in 12 of 40 such metals."]}, "run_times": {"this_property": ["Our DFT code, r²SCAN single point with density of states, 2 runs (14 atoms, 243 k-points, 1,024-point k-mesh for the density of states, spin-polarised): 62 to 77 s each on 16 vCPUs (AMD EPYC).", "Of these, the runs added for the analysis of the shells (methods run: r²SCAN) used 21 vCPU-minutes.", "Of these, the runs added for the analysis of the Fermi level (methods run: r²SCAN) used 17 vCPU-minutes.", "A calculation may also rest on runs that weren't added for it."]}}